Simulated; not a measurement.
{"formula": "CoIr2", "space_group": "P-62m", "property": "relaxed structure and formation energy", "method": {"name": "r²SCAN", "program": "our DFT code", "known_error": "On magnetic metals in our tests, it missed measured formation enthalpies by 0.08 eV per atom and volumes by 2% on average. Its competing phases and elements may have used any of our builds. Put on one zero, their energies agreed within 0.13 meV per atom in nine of ten, but about one magnetic run in fifty ended in another state."}, "notes": ["A learned potential took the relaxation's first steps, and DFT finished it. No distortion of lower symmetry was looked for, except any that an order of spins or orbitals brings, so the crystal may be unstable against one.", "The values with spin–orbit coupling rest on a further run, with no atom moved and the spins started along c. All the others leave it out. In our tests on six compounds, our DFT code and VASP differed by 0.01 eV per atom on average in the coupling's effect on the formation energy.", "The hull is built from a list of measured and predicted phases of these elements, in the same method. Most of those were relaxed by a learned potential and then loosely by DFT, which in a few left the potential's cell as it was.", "In our tests the cohesive energies of 22 transition metals missed by 0.4 eV per atom on average, and a compound carries its elements' errors in proportion.", "The states at the Fermi level are averaged over about 0.1 eV.", "A label such as Co1 counts that element's sites, in the structure's order.", "The formation energy is relative to ferromagnetic fcc Co (lower in r²SCAN than its usual form) and fcc Ir.", "r²SCAN puts the magnetic metals Cr, Fe and Co too low in energy beside many of their compounds, so one that has been made can seem unstable, most of all where that element is among its competing phases. In our tests, the formation energies of CoSb, Co₂P, Zr₂Co, HfCo₂, FeGe, FeSi and Cr₃Si lay about 0.1 to 0.2 eV per atom above measured ones, but those of Pt's alloys with Cr or Fe (CrPt₃, FePt, FePt₃ and Fe₃Pt) lay about as far below.", "r²SCAN can give a metal moments that are too large, or that the real one lacks, and can choose the wrong order."], "caution": "Some of these results are doubtful; see the notes after them.", "values": {"formation_energy_eV_per_atom": 0.086, "energy_above_hull_meV_per_atom": 86, "cohesive_energy_eV_per_atom": 6.24, "band_gap_eV": 0.0, "states_at_fermi_level_per_eV_per_atom": 0.98, "unenhanced_sommerfeld_coefficient_mJ_per_K2_per_mol_of_atoms": 2.32, "density_g_per_cm3": 18.64, "volume_Å3_per_atom": 13.17, "magnetic_order": "antiferromagnetic", "kind_of_order_is_decided_in_this_method": true, "net_moment_μB_per_formula_unit": 0.0, "formation_energy_with_spin_orbit_eV_per_atom": 0.076, "band_gap_with_spin_orbit_eV": 0.0, "states_at_fermi_level_with_spin_orbit_per_eV_per_atom": 1.02, "dimensions_of_bonding": 3, "is_polar": false, "nearest_neighbours_Å": {"Co–Ir": 2.51}, "neighbours": {"Co1": "9 Ir (6 at 2.52 and 3 at 2.60 Å) and 2 Co at 2.69 Å", "Co2": "9 Ir (3 at 2.51 and 6 at 2.64 Å) and 2 Co at 2.69 Å", "Ir1": "5 Co (1 at 2.60 and 4 at 2.64 Å) and 8 Ir (2 at 2.69, 4 at 2.75 and 2 at 2.76 Å)", "Ir2": "4 Co (2 at 2.51 and 2 at 2.52 Å) and 8 Ir (2 at 2.69, 4 at 2.75 and 2 at 2.76 Å) [anticuboctahedron]"}, "lowest_mixture_of_other_formulas": [{"formula": "Ir", "share_of_atoms": 0.667}, {"formula": "Co", "share_of_atoms": 0.333}], "energy_above_that_mixture_meV_per_atom": 86}, "structure": {"cell": {"a": 7.138, "c": 2.686}, "sites": [["Co", "1a", 0, 0, 0], ["Co", "2d", "1/3", "2/3", 0.5], ["Ir", "3f", 0.364, 0, 0], ["Ir", "3g", 0.7016, 0, 0.5]], "relaxed_in": "r²SCAN", "before_relaxation": {"source": "a calculated one from the Alexandria database", "space_group": "P-62m", "cell": {"a": 7.172, "c": 2.698}, "sites": [["Co", "1a", 0, 0, 0], ["Co", "2d", "1/3", "2/3", 0.5], ["Ir", "3f", 0.3652, 0, 0], ["Ir", "3g", 0.701, 0, 0.5]]}}, "notes_on_the_results": {"notes": ["Another structure of this formula, one from Alexandria in space group Immm, lies 40 meV per atom below the crystal. That structure has a formation energy of 0.047 eV per atom and 13.2 Å³ per atom, and is listed with 3 atoms in its primitive cell. On its own mesh of k-points, that structure's gap is zero in r²SCAN.", "In its magnetic order, a distortion shifts atoms by up to 0.01 Å, which is averaged out in the structure that is given."]}, "run_times": {"relaxation_and_ground_state": ["The learned potential PET-OMat, first guess at the structure, which DFT may not use (9 atoms): 10 s on 4 vCPUs (AMD EPYC).", "Our DFT code, r²SCAN single point, 9 runs (9 atoms): from 15 s (540 k-points, light settings) to 55 s (864 k-points, spin-polarised) on 4 vCPUs (Intel Xeon), summing to 5.0 min.", "Our DFT code, r²SCAN single point, 9 runs (18 atoms, spin-polarised): from 23 s (288 k-points, light settings) to 1.8 min (324 k-points, light settings) on 16 vCPUs (Intel Xeon), summing to 8.6 min.", "Our DFT code, r²SCAN relaxation, 7 runs (spin-polarised): from 14 s (9 atoms, 378 k-points, 4 steps) to 73 s (18 atoms, 432 k-points, 5 steps) on 16 vCPUs (Intel Xeon), summing to 4.3 min.", "Our DFT code, r²SCAN single point with band energies (18 atoms, 432 k-points, bands at 190 k-points, spin-polarised): 2.5 min on 16 vCPUs (Intel Xeon).", "Our DFT code, r²SCAN single point with density of states (18 atoms, 88 k-points, 704-point k-mesh for the density of states, spin-polarised): 63 s on 16 vCPUs (Intel Xeon).", "Our DFT code, r²SCAN+SOC single point with density of states (18 atoms, 88 k-points, 704-point k-mesh for the density of states): 2.2 min on 16 vCPUs (Intel Xeon).", "Together these used 5.3 vCPU-hours."]}}